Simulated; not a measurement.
{"formula": "Sc3Ti2TaN6", "space_group": "C2/m", "property": "Bader charges", "method": {"name": "r²SCAN, with Bader's analysis of the density", "program": "our DFT code", "known_error": "In our tests on over 100 crystals, our DFT code's and VASP's mean charges of an element differed by 0.01 e in the median, and by about 0.3 e at most, in perchlorates, where our DFT code's match a calculation with all the electrons."}, "notes": ["A Bader charge is not an oxidation state: in a salt it's usually smaller, and in an alloy it also counts how the atoms share the space.", "Our own script averages the atoms' charges, and gives any maximum of the density on a bond between two like atoms of a non-metal or metalloid to those atoms.", "Electrons between the atoms, as in an electride, count as an atom's unless the density has a maximum there.", "The values leave out spin–orbit coupling."], "values": {"mean_charges_e": {"Sc": 1.77, "Ti": 1.85, "Ta": 2.25, "N": -1.88}, "mean_basin_volumes_Å3": {"Sc": 8.6, "Ti": 8.0, "Ta": 10.5, "N": 12.3}}, "structure": {"cell": {"a": 5.343, "b": 9.257, "c": 5.393, "beta": 109.27}, "sites": [["Sc", "2a", 0, 0, 0], ["Sc", "4g", 0, 0.3317, 0], ["Ti", "4h", 0, 0.167, 0.5], ["Ta", "2d", 0, 0.5, 0.5], ["N", "4i", 0.2462, 0, 0.7386], ["N", "8j", 0.2462, 0.3332, 0.7382]], "relaxed_in": "r²SCAN", "starting_structure": "a calculated one from the Alexandria database"}, "ground_state": {"method": "r²SCAN", "program": "our DFT code", "energy_above_hull_meV_per_atom": 35, "magnetic_order": "none"}, "run_times": {"this_property": ["Our DFT code, r²SCAN single point with Bader charges (12 atoms, 9×9×9 k-mesh): 15 s on 16 vCPUs (AMD EPYC)."]}}